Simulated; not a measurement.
{"formula": "Y12Ni6Pb", "space_group": "Im-3", "property": "magnetic ordering temperature, exchange couplings and magnons", "method": {"name": "r²SCAN linear response, with a classical Monte Carlo", "program": "The DFT code and UppASD 6.0.2"}, "notes": ["The spins are turned slightly, with all the electrons free to relax, and the energy is mapped on E = −Σ J e·e over pairs of unit vectors, so a positive J favours parallel spins.", "The Curie–Weiss temperature is much rougher than an ordering temperature, and can have the wrong sign where couplings compete.", "A coupling's neighbours are the number of such pairs that an atom of its first site has, on average.", "The values leave out spin–orbit coupling."], "caution": "Some of these results are doubtful; see the notes after them.", "structure": {"cell": {"a": 9.753}, "sites": [["Y", "24g", 0, 0.1895, 0.3053], ["Ni", "12e", 0.1199, 0, 0.5], ["Pb", "2a", 0, 0, 0]], "relaxed_in": "r²SCAN", "starting_structure": "a calculated one from the Materials Project"}, "values": {"curie_temperature_K": 10, "mean_field_temperature_K": 14, "curie_weiss_temperature_K": 14, "model_keeps_the_order": true, "magnon_bandwidth_meV": 36, "mean_spins_with_what_they_induce_μB": {"Ni": 0.31}, "chief_couplings": [{"pair": "Ni–Ni", "distance_Å": 2.34, "neighbours": 1, "J_meV": 1.76}, {"pair": "Ni–Ni", "distance_Å": 3.89, "neighbours": 4, "J_meV": -0.12}, {"pair": "Ni–Ni", "distance_Å": 6.16, "neighbours": 4, "J_meV": -0.04}, {"pair": "Ni–Ni", "distance_Å": 6.24, "neighbours": 8, "J_meV": 0.05}, {"pair": "Ni–Ni", "distance_Å": 7.85, "neighbours": 8, "J_meV": 0.07}, {"pair": "Ni–Ni", "distance_Å": 8.45, "neighbours": 8, "J_meV": 0.04}]}, "ground_state": {"method": "r²SCAN", "program": "dft", "energy_above_hull_meV_per_atom": 0, "magnetic_order": "ferromagnetic", "kind_of_order_is_decided_in_this_method": false}, "notes_on_the_results": {"notes": ["No d or f shell in it has a moment of over 0.25 μB, so the model takes the atoms with the largest moments for its spins. Such moments needn't act as rigid spins, so its temperatures may be far off.", "In this calculation it is a metal.", "All of one atom's couplings add up to: Ni +3.72 meV. The model fades them out between 12 and 24 Å, and each sum is of the faded ones, though the chief couplings are given whole. Couplings that aren't listed change these sums markedly.", "In the model this order is stable against every small turn, so no spiral, canting or other order lies lower.", "Moments this small change their size as they turn, which the model leaves out, so the temperatures may be wrong by a factor of two or more.", "The magnons are from linear spin-wave theory without anisotropy, and the stiffness D of ħω = Dq² is 264 meV Å². That is an exchange stiffness A of 0.42 pJ/m. But the long waves depend too much on distant couplings for that to be given as a value. The higher magnons would be broadened by the electrons' spin flips. The model holds these small moments at a fixed size, so its magnons may be far off.", "The response is on a k-mesh of 216 points, with a smearing of 0.1 eV.", "A metal's distant couplings converge slowly. In our test on 142 metals of up to 16 atoms, by the force theorem, a k-mesh 1.5 times as fine, with the couplings faded out by 36 Å, changed the mean-field temperature by a median 1%. It changed those stiffnesses and magnon speeds that we would give as values by a median 3%, and one in ten by over 14%, and it reversed the order's stability against small turns in 9 of the metals.", "The remaining notes are on the crystal's structure and ground state.", "The magnetic order is undecided, since a rougher run with opposed spins, which are slight within the atomic spheres, ended near or below parallel spins and wasn't followed up. DFT often gives a metal weak moments that the real one lacks, so this one's may not be real."]}, "run_times": {"this_property": ["r²SCAN single point (19 atoms, 32 k-points, spin-polarised, light settings): 21 s on 4 vCPUs (AMD EPYC).", "r²SCAN single point with exchange couplings (19 atoms, 6×6×6 k-mesh, spin-polarised): 16 min on 16 vCPUs (Intel Xeon).", "UppASD, classical Heisenberg Monte Carlo temperature scan with the model's ground state and spin waves (6 spins and 2,283 couplings per cell, supercells of some thousands of spins): 3.8 min on 2 vCPUs (AMD EPYC).", "Together these used 4.4 vCPU-hours."]}}